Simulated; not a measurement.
{"material": "amorphous Ge₄₀Te₃₇Se₂₃", "nominal_atomic_percent": {"Ge": 40.0, "Se": 23.0, "Te": 37.0}, "how_its_cells_were_made": "A learned potential (a NEP) cooled 6 melts of about 100 atoms (starting temperature 1200 K) at 0.7 K/ps, under 0.3 GPa, and another, PET-MAD, annealed them. VASP, in r²SCAN+rVV10 without spin, then relaxed each glass's atoms and volume at 0 K. The melts were cooled under a load, which was chosen to bring six trial glasses near their measured densities. So fast a quench leaves more disorder than a real glass has, and the composition may really crystallise or unmix.", "cell": "Number 6 of 6. One cell's values scatter about the glass's.", "atoms_in_the_cell": {"Ge": 40, "Se": 23, "Te": 37}, "structure": {"method": "A learned potential's quench, last relaxed in r²SCAN+rVV10 by our DFT code.", "cubic_cell_side_angstrom": 14.648, "positions_angstrom": {"Ge": [[5.78, 1.58, 8.68], [5.77, 6.3, 9.55], [0.64, 12.24, 10.97], [14.09, 14.28, 13.23], [10.07, 12.08, 11.43], [10.34, 8.86, 12.94], [9.03, 7.02, 1.61], [9.55, 12.21, 13.87], [8.45, 2.9, 2.84], [2.79, 12.34, 14.18], [11.59, 3.02, 9.82], [6.2, 2.02, 14.28], [2.5, 9.65, 4.43], [5.74, 5.03, 1.6], [7.18, 8.11, 6.66], [2.92, 0.13, 6.08], [13.04, 5.06, 7.22], [7.1, 0.44, 5.02], [11.91, 4.42, 3.48], [2.41, 8.99, 12.5], [2.72, 4.04, 9.19], [7.89, 9.64, 10.03], [11.79, 0.35, 12.69], [9.19, 5.34, 8.39], [5.92, 8.09, 2.97], [6.2, 12.4, 7.44], [1.47, 5.88, 6.3], [0.99, 11.95, 7.06], [13.13, 7.08, 0.31], [2.4, 0.91, 1.07], [5.27, 14.37, 12.04], [0.11, 12.74, 4.91], [9.15, 13.57, 4.87], [12.31, 12.62, 5.2], [10.21, 11.28, 7.59], [0.4, 6.29, 10.01], [3.48, 4.88, 12.79], [2.51, 7.13, 4.35], [0.81, 4.44, 2.05], [7.9, 3.55, 11.43]], "Se": [[1.03, 0.27, 4.57], [8.01, 9.24, 12.44], [1.98, 13.86, 8.06], [8.39, 2.52, 5.17], [12.22, 5.31, 9.5], [4.55, 14.32, 9.81], [5.84, 7.35, 0.74], [2.48, 10.11, 6.79], [7.34, 0.72, 12.57], [14.05, 7.12, 6.59], [6.89, 4.24, 14.04], [14.11, 11.89, 13.05], [2.79, 3.01, 2.16], [8.19, 8.39, 3.56], [14.16, 3.74, 3.92], [4.81, 6.5, 4.43], [1.58, 6.69, 2.19], [10.37, 14.38, 14.5], [1.41, 4.35, 11.3], [7.92, 5.2, 3.05], [7.37, 14.64, 7.43], [12.03, 10.43, 6.05], [11.24, 13.99, 10.63]], "Te": [[0.05, 8.06, 12.07], [2.84, 9.77, 0.29], [11.54, 10.0, 10.92], [5.07, 3.69, 10.8], [5.66, 9.08, 8.85], [8.23, 6.15, 10.84], [4.39, 7.33, 12.09], [10.94, 14.26, 6.73], [11.06, 3.89, 5.92], [4.82, 10.39, 3.39], [0.58, 10.89, 3.16], [6.52, 1.23, 2.11], [10.96, 12.97, 3.03], [11.47, 2.91, 12.43], [3.67, 13.44, 1.86], [1.12, 0.18, 11.34], [14.47, 0.53, 0.98], [5.31, 11.87, 13.0], [4.68, 13.1, 5.22], [2.93, 10.95, 10.77], [11.07, 6.42, 13.27], [8.11, 11.27, 5.76], [13.84, 11.47, 8.88], [10.8, 10.26, 0.45], [2.88, 6.7, 8.5], [9.49, 8.53, 8.23], [13.38, 1.49, 8.74], [9.12, 2.63, 8.96], [7.92, 12.25, 9.98], [10.85, 2.71, 1.81], [4.14, 2.36, 6.6], [6.79, 5.37, 7.15], [7.19, 12.28, 0.37], [0.48, 3.39, 7.39], [11.64, 6.92, 2.84], [14.03, 4.51, 14.59], [3.67, 1.51, 13.35]]}}, "density": {"method": "The volume that VASP's r²SCAN+rVV10 gave after the learned potential's quench.", "known_error": "It was about 4% under the measured density in 32 chalcogenide glasses and films.", "g_per_cm3": 4.99}, "thermal_conductivity": {"method": "Calculated by the harmonic theory of Allen and Feldman, in r²SCAN+rVV10 without spin, by our plane-wave PAW DFT code. That relaxed the cell's atoms again at its volume, to 0.003 eV/Å, and found its force constants by perturbation theory, at 300 eV and Γ. They were interpolated to 4×4×4 wavevectors. The long-ranged forces of the Born charges are left out in this cell, where the filled and empty levels at that k-point, which may be a defect's, lie within 0.5 eV, and the levels there are smeared by 0.05 eV. A mode's diffusivity sums its couplings to the others by the heat flux, and we gave that sum's delta function a Gaussian's standard deviation of 0.34 meV, which is four spacings of the lower half of the modes. The modes have Bose–Einstein statistics, and the structure is frozen at every temperature. Anharmonicity, the long free paths of sound waves, any electrons' heat and a film's interfaces are left out.", "known_error": "It usually reads low, and it failed its check on changes. For about 35 chalcogenide glasses and films at room temperature, it gave a median of about 0.75 of the measured value, and 0.6 to 1.15 for eight in ten. Most bulk selenides read about 0.7, as did Ge₂Sb₂Te₅, the best-measured film, while one laboratory's films and two Te-rich glasses mostly read high. It followed the changes among bulk Ge–Ga–Se glasses, but among like tellurides it did worse than assuming none. Other temperatures are unchecked, and many such glasses soften or crystallise below 600 K.", "at_300_k_w_per_m_k": 0.148, "along_x_y_and_z_at_300_k_w_per_m_k": [0.164, 0.137, 0.143], "by_temperature_w_per_m_k": {"100 K": 0.138, "150 K": 0.144, "200 K": 0.146, "250 K": 0.147, "300 K": 0.148, "400 K": 0.149, "500 K": 0.149, "600 K": 0.149}}, "run_times": ["r²SCAN+rVV10 relaxation, perturbation theory and Allen–Feldman sums in our DFT code (100 atoms): 1,071 s on 16 vCPUs (AMD EPYC)."]}